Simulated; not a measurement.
{"formula": "GaTiF6", "space_group": "P-1", "property": "electronic permittivity and Born charges", "method": {"name": "HSE06 perturbation theory, with the ions held, on the structure from r²SCAN+U (U = 1.4 eV on Ti), in its magnetic order", "program": "dft", "known_error": "In our tests of HSE06 on 15 magnetic insulators, beside four in which it gave no value or didn't finish, the electronic permittivity was typically 6% from the measured one, and no crystal's mean error was much over 10%, except in two compounds of Eu, whose values were 20 and 51% too high."}, "notes": ["The indices and the reflectance, at normal incidence, hold well below the gap and above the vibrations, and the polarisability is by Clausius and Mossotti's relation. A single permittivity is a mean over directions, and the single index and the reflectance follow from the mean electronic permittivity. The principal indices are listed lowest first, and the birefringence is their spread.", "Tensors have x along a and y in the plane of a and b, and a Born tensor is that of the atom at its site's listed position, with a row for each direction of the field. An element's sites are numbered in the structure's order.", "The structure's stability wasn't tested in HSE06.", "The remaining notes are on the crystal's structure and ground state.", "In our tests on five chlorides and bromides, the gap in r²SCAN with a U was up to 1.5 eV too narrow. We have tested no fluoride, whose gap may be several eV too narrow.", "r²SCAN+U can choose the wrong magnetic order, or give one to a crystal that really has none.", "A U can give moments to a compound with one d electron that really has none, as it does the metal SrVO₃, and VO₂, whose ions really pair.", "With a U, an order of the d orbitals can distort a crystal far more than it really does."], "caution": "The crystal's structure or ground state is in some doubt; see the notes after the results.", "values": {"electronic_permittivity": 2.23, "refractive_index": 1.49, "principal_refractive_indices": [1.488, 1.492, 1.504], "birefringence": 0.016, "reflectance_below_the_gap": 0.039, "electronic_polarisability_Å3_per_formula_unit": 6.97, "electronic_permittivity_tensor": [[2.23, 0, 0.01], [0, 2.21, -0.01], [0.01, -0.01, 2.26]], "born_charges_e": [{"site": "Ga", "mean": 3.38, "tensor": [[3.34, -0.38, 0.01], [0.33, 3.31, -0.04], [0.04, -0.03, 3.48]]}, {"site": "Ti", "mean": 3.58, "tensor": [[3.62, 0.25, 0.16], [-0.32, 3.44, -0.11], [0.14, -0.12, 3.69]]}, {"site": "F1", "mean": -1.14, "tensor": [[-0.72, 0.09, 0.03], [0.06, -1.49, -0.64], [0.03, -0.63, -1.19]]}, {"site": "F2", "mean": -1.19, "tensor": [[-1.46, 0.36, -0.66], [0.34, -0.9, 0.33], [-0.65, 0.32, -1.22]]}, {"site": "F3", "mean": -1.15, "tensor": [[-1.3, -0.38, 0.54], [-0.4, -0.99, 0.38], [0.53, 0.38, -1.17]]}]}, "structure": {"cell": {"a": 5.009, "b": 5.07, "c": 5.35, "alpha": 62.83, "beta": 62.18, "gamma": 60.85}, "sites": [["Ga", "1a", 0, 0, 0], ["Ti", "1h", 0.5, 0.5, 0.5], ["F", "2i", 0.1222, 0.7536, 0.7632], ["F", "2i", 0.2505, 0.6492, 0.2404], ["F", "2i", 0.3593, 0.1285, 0.7508]], "relaxed_in": "r²SCAN+U (U = 1.4 eV on Ti)", "starting_structure": "a calculated one, made by putting other elements into a structure from the Materials Project or the Crystallography Open Database and relaxing it with the learned potential PET-OMat"}, "ground_state": {"method": "r²SCAN+U", "program": "dft", "energy_above_hull_meV_per_atom": 0, "magnetic_order": "ferromagnetic", "kind_of_order_is_decided_in_this_method": false}, "notes_on_the_results": {"notes": ["The remaining notes are on the crystal's structure and ground state.", "The crystal's relaxation began in space group R-3 with 8 atoms in the primitive cell, and didn't keep that symmetry.", "The magnetic order is undecided, since the lowest states are too close to rank with confidence.", "The gap depends on the order: in r²SCAN+U and on the same k-points, another state, with opposed spins and no net moment, has a gap that is 0.10 eV wider."]}, "run_times": {"this_property": ["HSE06 single point (8 atoms, 48 k-points, spin-polarised): 97 s on 16 vCPUs (AMD EPYC).", "HSE06 DFPT permittivity and Born charges with their ground state (8 atoms, 48 k-points, further k-points of its own for the field's response, spin-polarised): 92 s on 16 vCPUs (AMD EPYC 9R45).", "Together these used 50 vCPU-minutes."]}}